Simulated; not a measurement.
{"formula": "PuICl2", "space_group": "Cmcm", "property": "band gap", "method": {"name": "HSE06, without phonons or spin–orbit coupling", "program": "dft", "known_error": "We have no test on such magnets, and in our tests on four magnetic dioxides of actinides HSE06 missed the measured gap by 0.3 eV on average."}, "notes": ["Spin–orbit coupling, which is left out, splits a partly filled f shell, and may change this gap markedly.", "The remaining notes are on the crystal's structure and ground state.", "A partly filled 5f shell has several states in r²SCAN, and a calculation can end in one that is up to 0.1 eV per atom above the lowest, with another gap and another ranking of the magnetic orders.", "r²SCAN puts the filled 5f levels of plutonium too high and the empty ones too low, so the real gap may be much wider than r²SCAN's, as it was by 1.5 to 2 eV in our tests of three dioxides.", "r²SCAN+rVV10 can choose the wrong magnetic order, or give one to a crystal that really has none."], "caution": "The crystal's structure or ground state is in some doubt; see the notes after the results.", "structure": {"cell": {"a": 4.417, "b": 11.535, "c": 8.54}, "sites": [["Pu", "4c", 0, 0.2622, 0.25], ["I", "4c", 0, 0.5509, 0.25], ["Cl", "8f", 0, 0.16, 0.5626]], "relaxed_in": "r²SCAN+rVV10", "starting_structure": "a calculated one from the Alexandria database"}, "values": {"band_gap_eV": 2.43, "gap_type": "direct", "valence_top_at": "Γ", "conduction_bottom_at": "Γ", "least_direct_gap_eV": 2.43, "band_gap_with_spin_orbit_eV": null}, "ground_state": {"method": "r²SCAN+rVV10", "program": "dft", "energy_above_hull_meV_per_atom": 12, "band_gap_eV": 0.63, "band_gap_with_spin_orbit_eV": 0.62, "magnetic_order": "ferromagnetic"}, "notes_on_the_results": {"notes": ["Both edges belong to the majority spin.", "HSE06 with spin–orbit coupling isn't set up here for magnets. The change that the coupling makes in r²SCAN+rVV10 would leave a gap of 2.43 eV, but what it does to this partly filled shell there needn't hold in HSE06.", "The remaining notes are on the crystal's structure and ground state.", "The crystal's relaxation moved far from the starting structure.", "The crystal's strongest bonds, judged by their lengths, formed layers before its relaxation, and now form a three-dimensional network.", "The ground state's moments on plutonium are the spins alone, without the orbital moments that spin–orbit coupling brings. The real moments on plutonium, and their order, may be quite different, or they may vanish.", "A run with spin–orbit coupling can settle in several states, so it was started both afresh and from the saved density of a run without the coupling. The start from the density gives the values with the coupling, since it ended 24 meV per Pu atom below the fresh start, which had a gap of 0.40 eV. These starts can't rule out a still lower state. Each run that read the density was on the DFT code, and its time includes a repeat of the run that saved it."]}, "run_times": {"this_property": ["HSE06 single point with band energies, 2 runs (8 atoms, 45 k-points, bands at 6 k-points, spin-polarised): 3.8 to 4.2 min each on 16 vCPUs (Intel Xeon).", "PBEsol+U single point, 2 runs (8 atoms, 12 k-points, spin-polarised): 8 to 15 s each on 4 vCPUs (Intel Xeon).", "PBEsol+U search for the lowest filling of the orbitals (8 atoms, 12 k-points, spin-polarised, light settings): 35 s on 4 vCPUs (Intel Xeon).", "Together these used 2.2 vCPU-hours."]}}